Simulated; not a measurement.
{"material": "CaMg₂ on GaN(10-10)", "family": "contacts to nitride semiconductors", "design": {"semiconductor": "GaN", "face": "(10-10)", "contact": "CaMg2"}, "name": "CaMg₂ on GaN(10-10)", "semiconductor": "GaN", "semiconductor_face": "(10-10)", "contact": "CaMg2", "contact_structure": "relaxed from COD 4313238", "contact_space_group": "P6_3/mmc", "spin": "none, so any magnetic order is left out", "terminating_element": null, "segregated_element": null, "method": "Periodic cells of alternating semiconductor and contact, each with two interfaces and its own orientation of the contact, which takes the strain. The learned potential PET-MAD chose each cell's endings and arrangement. Our DFT code then relaxed all but the semiconductor's middle in r²SCAN (PAW, 480 eV). A barrier joins r²SCAN's Fermi level to the bulk's HSE06 band edges through the electrostatic potential in that middle, with spin–orbit coupling in the valence edge. It and the interface energy are means of the cell's two interfaces. The interface energy is against the bulk semiconductor and the strained contact, whose strain energy is the learned potential's, at the chemical potentials given, which are in the middle of any range that is left free, and against the pure element for any added atoms. That with no reservoir has each cell at the potentials that favour it least, of those that the two crystals allow. A relaxation has settled once its forces are under 0.12 eV/Å and the next step promises under 0.03 eV, or once they are under 0.35 eV/Å and two steps have gained under 0.03 eV.", "check_against_measurements": {"summary": "This method failed its comparison with measurements on such contacts. Against published electron barriers of 13 contacts on GaN and AlN, it was 1.16 eV off (root mean square), though studies of n-type and p-type layers differ by more than that among themselves. Within one study, the difference between two contacts was 1.00 eV off, which is worse than the 0.42 eV of predicting none. AlGaN₂, BN, most compounds and interface energies are unchecked. That comparison came before the search was made to favour stoichiometric faces, and a rerun of most of its cases was still worse than predicting none. The calculated gaps of GaN and AlN are 3.15 and 5.61 eV, against a measured 3.43 (Liu et al., MRS Proceedings) and 6.02 (Physical Review B 82, 075208, 2010). So these values are this method's, and aren't known to be a real contact's.", "properties": {}}, "notes": ["every interface is clean and at 0 K; the search lets the outer 3 to 4 Å of each crystal mix, which for a reactive metal can take up most or all of the contact, as that may be only 11 Å thick", "the search is short and can miss the lowest arrangement, and the barriers have no image lowering or band bending", "the k-mesh is shifted to leave out the zone's centre, so states at a band's very edge aren't sampled; a negative barrier means that the Fermi level lies in the band, and its size is rough", "VASP supplied the band edges' small steps from the k-mesh to the true extrema, and the spin–orbit shift", "in choosing the cells, any more or less N than a stoichiometric face has was priced at whichever end of the semiconductor's range of chemical potentials favours it least"], "caution": "Some of these results are doubtful; see the notes after them.", "electron_barrier_eV": 1.42, "hole_barrier_eV": 1.73, "hse06_band_gap_eV": 3.15, "interface_energy_J_per_m2": -0.16, "interface_energy_with_no_reservoir_J_per_m2": -0.09, "values_are": "means over the cells", "cells_without_a_result": 0, "barrier_standard_error_eV": 0.27, "barrier_standard_error_is": "from the 0.27 eV by which such a contact's cells usually scatter", "chemical_potentials_against_the_elements_eV": {"Ga": -0.65, "N": -0.65, "Ca": -0.2, "Mg": -0.1}, "cells": [{"contact_face": "(0001)", "contact_strains_percent": [2.4, -3.7], "area_angstrom2": 33.1, "formula": "Ca6Ga32Mg9N32", "electron_barrier_eV": 1.42, "hole_barrier_eV": 1.73, "interface_energy_J_per_m2": -0.16, "k_mesh": [6, 6, 1], "largest_force_eV_per_angstrom": 0.059, "relaxation_settled": true, "thickest_mixed_layer_angstrom": 2.6, "contact_atoms": 15, "contact_atoms_over_3.6_angstrom_from_the_semiconductors": 3, "structure_from_the_learned_potential": {"lattice_angstrom": [[3.188, 5.194, 0.0], [-3.188, 5.194, 0.0], [0.062, 2.787, 34.545]], "species": ["Mg", "Mg", "Mg", "Ga", "Ca", "Ca", "N", "N", "Mg", "Ga", "N", "Ga", "Ga", "N", "Ga", "N", "Ga", "N", "N", "N", "Ga", "Ga", "Ga", "N", "Ga", "N", "Ga", "N", "Ga", "N", "Ga", "N", "Ga", "N", "Ga", "N", "Ga", "N", "Ga", "N", "Ga", "N", "Ga", "N", "Ga", "N", "Ga", "N", "Ga", "N", "Ga", "N", "Ga", "N", "Ga", "Ga", "N", "N", "Ga", "N", "N", "Ga", "N", "Ga", "Ga", "N", "Ga", "Mg", "N", "N", "Ca", "Ca", "Ga", "Mg", "Mg", "Mg", "Ca", "Mg", "Ca"], "cartesian_positions_angstrom": [[1.938, 6.261, -14.792], [0.394, 3.626, -14.772], [-1.282, 6.161, -14.567], [0.525, 5.406, -12.63], [-0.062, 8.524, -12.107], [-0.088, 2.237, -11.806], [-1.622, 3.115, -10.284], [1.583, 3.121, -10.185], [-1.495, 5.132, -10.084], [1.513, 5.098, -10.08], [-0.05, 0.639, -9.314], [0.026, 7.733, -9.207], [-0.052, 2.586, -9.131], [0.063, 5.818, -9.102], [-0.006, 10.39, -7.407], [0.001, 8.434, -7.382], [0.011, 5.193, -7.31], [-0.01, 3.231, -7.333], [-1.608, 5.832, -6.448], [1.613, 5.83, -6.423], [-1.585, 7.787, -6.44], [1.579, 7.786, -6.424], [1.601, 5.191, -4.588], [1.595, 3.235, -4.604], [-1.6, 5.198, -4.598], [-1.597, 3.243, -4.597], [0.0, 2.599, -3.682], [0.0, 0.642, -3.682], [0.0, 7.792, -3.682], [0.0, 5.836, -3.682], [0.0, 0.002, -1.841], [0.0, 8.433, -1.841], [0.0, 5.196, -1.841], [0.0, 3.239, -1.841], [1.594, 2.599, -0.92], [-1.594, 5.836, -0.92], [-1.594, 2.599, -0.92], [1.594, 5.836, -0.92], [-1.594, 5.196, 0.92], [-1.594, 3.239, 0.92], [1.594, 5.196, 0.92], [1.594, 3.239, 0.92], [0.0, 7.792, 1.841], [0.0, 5.836, 1.841], [0.0, 2.599, 1.841], [0.0, 0.642, 1.841], [0.0, 5.196, 3.682], [0.0, 3.239, 3.682], [0.0, 0.002, 3.682], [0.0, 8.433, 3.682], [-1.588, 2.596, 4.588], [1.594, 5.834, 4.604], [1.589, 2.604, 4.598], [-1.596, 5.842, 4.597], [-1.601, 5.196, 6.427], [1.598, 5.197, 6.443], [-1.579, 3.24, 6.419], [1.584, 3.242, 6.445], [0.011, 7.793, 7.314], [-0.009, 5.831, 7.356], [0.002, 0.661, 7.366], [-0.005, 2.616, 7.398], [0.066, 8.454, 9.096], [0.038, 10.365, 9.176], [-0.046, 5.187, 9.178], [-0.048, 3.241, 9.29], [1.514, 7.752, 10.082], [-1.489, 7.791, 10.096], [1.576, 5.748, 10.184], [-1.602, 5.752, 10.283], [-0.084, 0.776, 11.915], [-0.112, 5.026, 12.033], [0.603, 8.164, 12.666], [-1.226, 7.396, 14.567], [-2.699, 4.711, 14.854], [-1.191, 2.075, 14.833], [0.413, 4.709, 16.632], [0.352, 8.154, 17.296], [0.408, 1.226, 17.956]]}, "structure_relaxed_in_r2scan": {"lattice_angstrom": [[3.188, 5.194, 0.0], [-3.188, 5.194, 0.0], [0.044, 2.804, 34.55]], "species": ["Mg", "Mg", "Mg", "Ga", "Ca", "Ca", "N", "N", "Mg", "Ga", "N", "Ga", "Ga", "N", "Ga", "N", "Ga", "N", "N", "N", "Ga", "Ga", "Ga", "N", "Ga", "N", "Ga", "N", "Ga", "N", "Ga", "N", "Ga", "N", "Ga", "N", "Ga", "N", "Ga", "N", "Ga", "N", "Ga", "N", "Ga", "N", "Ga", "N", "Ga", "N", "Ga", "N", "Ga", "N", "Ga", "Ga", "N", "N", "Ga", "N", "N", "Ga", "N", "Ga", "Ga", "N", "Ga", "Mg", "N", "N", "Ca", "Ca", "Ga", "Mg", "Mg", "Mg", "Ca", "Mg", "Ca"], "cartesian_positions_angstrom": [[1.984, 6.261, -14.843], [0.463, 3.613, -14.81], [-1.22, 6.136, -14.538], [0.642, 5.409, -12.641], [-0.087, 8.51, -12.067], [-0.112, 2.266, -11.818], [-1.63, 3.132, -10.283], [1.573, 3.112, -10.188], [-1.517, 5.144, -10.049], [1.504, 5.119, -10.128], [-0.068, 0.65, -9.293], [0.018, 7.736, -9.203], [-0.054, 2.595, -9.134], [0.066, 5.82, -9.1], [-0.019, 10.394, -7.413], [-0.002, 8.439, -7.373], [0.01, 5.194, -7.316], [-0.014, 3.233, -7.328], [-1.614, 5.833, -6.45], [1.608, 5.834, -6.418], [-1.59, 7.786, -6.442], [1.576, 7.787, -6.426], [1.601, 5.191, -4.593], [1.595, 3.235, -4.602], [-1.601, 5.199, -4.605], [-1.597, 3.243, -4.594], [0.0, 2.599, -3.682], [0.0, 0.642, -3.682], [0.0, 7.792, -3.682], [0.0, 5.836, -3.682], [0.0, 0.002, -1.841], [0.0, 8.433, -1.841], [0.0, 5.196, -1.841], [0.0, 3.239, -1.841], [1.594, 2.599, -0.92], [-1.594, 5.836, -0.92], [-1.594, 2.599, -0.92], [1.594, 5.836, -0.92], [-1.594, 5.196, 0.92], [-1.594, 3.239, 0.92], [1.594, 5.196, 0.92], [1.594, 3.239, 0.92], [0.0, 7.792, 1.841], [0.0, 5.836, 1.841], [0.0, 2.599, 1.841], [0.0, 0.642, 1.841], [0.0, 5.196, 3.682], [0.0, 3.239, 3.682], [0.0, 0.002, 3.682], [0.0, 8.433, 3.682], [-1.589, 2.596, 4.592], [1.594, 5.834, 4.601], [1.588, 2.604, 4.605], [-1.596, 5.842, 4.594], [-1.607, 5.198, 6.428], [1.593, 5.196, 6.444], [-1.584, 3.245, 6.414], [1.577, 3.243, 6.448], [0.01, 7.796, 7.318], [-0.014, 5.836, 7.344], [-0.003, 0.662, 7.362], [-0.02, 2.616, 7.402], [0.065, 8.451, 9.097], [0.022, 10.362, 9.181], [-0.052, 5.194, 9.168], [-0.069, 3.249, 9.273], [1.504, 7.77, 10.13], [-1.518, 7.782, 10.043], [1.562, 5.74, 10.192], [-1.611, 5.758, 10.282], [-0.094, 0.761, 11.922], [-0.129, 5.026, 11.995], [0.706, 8.165, 12.67], [-1.159, 7.394, 14.564], [-2.648, 4.717, 14.893], [-1.161, 2.063, 14.88], [0.45, 4.719, 16.651], [0.371, 8.147, 17.299], [0.438, 1.212, 17.95]]}}], "notes_on_the_results": {"notes": ["in its cell the two crystals have mixed, so the interface isn't abrupt: the barrier there is that of the mixed layer found, and not of the contact's own crystal and face, and the interface energy includes the heat of that reaction, as far as this thin cell and short search let it go", "the search could add or remove atoms at the chemical potentials given, as if from a reservoir, and the interface energy includes what that gained; had the two crystals been their only source, with pure elements left over, the same cells would give −0.09 J/m², or less if those elements reacted in turn"]}, "run_times": ["structure search with the learned potential PET-MAD (79 atoms): 285 s on 16 vCPUs (Intel Xeon).", "r²SCAN relaxation in our DFT code (79 atoms): 117 s on 16 vCPUs (AMD EPYC).", "r²SCAN single point in our DFT code (79 atoms): 179 s on 16 vCPUs (AMD EPYC)."]}